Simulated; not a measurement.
{"formula": "Y3InO", "space_group": "I4/mmm", "property": "plasma frequency and Fermi velocity", "method": {"name": "r²SCAN", "program": "The DFT code and BoltzTraP2 26.3.1", "known_error": "In our tests on 28 metals, its plasma frequencies missed the measured ones by 13% in the median and were mostly too high, most of all in the magnets Fe and FeSn, at 1.7 and 2.6 times the measured."}, "notes": ["BoltzTraP2 interpolated the bands from 108 irreducible k-points. The sums over the Fermi surface are at 300 K, without spin–orbit coupling. The plasma frequency is Drude's, unscreened. All electrons are taken to have one mean free path λ, which isn't calculated. Correlations that make electrons heavier are left out.", "These are the figures of the magnetic order that is given, and can change much with that order."], "caution": "The crystal's structure or ground state is in some doubt; see the notes after the results.", "values": {"plasma_frequency_eV": 2.14, "rms_fermi_velocity_1e5_m_per_s": 2.68, "resistivity_times_mean_free_path_1e-16_ohm_m2": 31.3, "lowest_plasma_frequency_eV": 1.72, "highest_plasma_frequency_eV": 2.32, "resistivity_times_mean_free_path_along_best_axis_1e-16_ohm_m2": 26.9, "resistivity_times_mean_free_path_along_worst_axis_1e-16_ohm_m2": 46.4, "spin_polarisation_of_current_percent": 9}, "structure": {"cell": {"a": 4.609, "c": 21.981}, "sites": [["Y", "4c", 0, 0.5, 0], ["Y", "4d", 0, 0.5, 0.25], ["Y", "4e", 0, 0, 0.1245], ["In", "4e", 0, 0, 0.3847], ["O", "4e", 0, 0, 0.2256]], "relaxed_in": "r²SCAN", "starting_structure": "a calculated one from the Alexandria database"}, "ground_state": {"method": "r²SCAN", "program": "dft", "energy_above_hull_meV_per_atom": 64, "magnetic_order": "ferromagnetic", "kind_of_order_is_decided_in_this_method": false}, "notes_on_the_results": {"notes": ["The plasma frequency is 2.32 eV in the ab plane and 1.72 along c, with a root mean square of 2.14.", "The resistivity times λ is 26.9 × 10⁻¹⁶ Ω m² in the ab plane and 46.4 along c, with a harmonic mean of 31.3.", "The mean plasma frequency is 1.58 eV for the majority spin and 1.44 eV for the minority spin, which add in squares. In these sums the two spins have 0.42 and 0.15 states per eV and atom, with root-mean-square velocities of 2.31 and 3.50 × 10⁵ m/s. With one relaxation time, the current's spin polarisation is 9%, in favour of the majority spin.", "The remaining notes are on the crystal's structure and ground state.", "Another structure of this formula, one built by analogy with a form of Pr₃InO, in space group Pm-3m, lies 50 meV per atom below the crystal.", "The magnetic order is undecided, since the lowest states are too close to rank with confidence. DFT often gives a metal weak moments that the real one lacks, so this one's may not be real."]}, "run_times": {"this_property": ["r²SCAN single point with band energies, 3 runs (10 atoms, 512 k-points, spin-polarised): from 18 s (bands at 46 k-points) to 42 s (bands at 320 k-points) on 16 vCPUs (AMD EPYC), summing to 84 s.", "BoltzTraP2, band interpolation and Boltzmann transport, 2 runs (10 atoms): 3 s (15 bands, 46 irreducible k-points) and 3 s (14 bands, 108 irreducible k-points) on 4 vCPUs (Intel Xeon).", "Together these used 23 vCPU-minutes."]}}